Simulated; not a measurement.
{"formula": "ZrCo2RuB", "space_group": "P4/mmm", "property": "magnetocrystalline anisotropy and orbital moments", "method": {"name": "r²SCAN with spin–orbit coupling, in the projected form, by second variation, summed by tetrahedra, without the spins' canting", "program": "dft", "known_error": "On 20 ferromagnetic metals in our tests, given their measured structures and orders, it had the measured easy direction for 16 and the anisotropy constant within a factor of two for 10, but another order can reverse its sign. r²SCAN has no unique form for spins that can tilt. On 60 random magnets with small cells, in the DFT code but with smearing, older PAW data and coarser k-meshes, the spin–orbit part in its multicollinear form, which we trust less, differed from the projected form's by a median of 21%, and had the other sign for 6."}, "notes": ["The anisotropy is for 0 K, and includes the dipolar energy. We haven't tested the orbital moments against measurements.", "The remaining notes are on the crystal's structure and ground state.", "r²SCAN puts the magnetic metals Cr, Fe and Co too low in energy beside many of their compounds, so one that has been made can seem unstable, most of all where that element is among its competing phases.", "r²SCAN can give a metal moments that are too large, or that the real one lacks, and can choose the wrong order."], "values": {"anisotropy_constant_MJ_per_m3": -0.38, "anisotropy_energy_meV_per_magnetic_atom": -0.073, "easy_plane_at_right_angles_to": "c", "direction_is_clear_of_the_k_point_error": true, "orbital_moments_μB": {"spins along c": {"Co": 0.02, "B": -0.003}, "spins along a": {"Co": 0.033, "B": 0.001}}}, "structure": {"cell": {"a": 3.9, "c": 4.066}, "sites": [["Zr", "1a", 0, 0, 0], ["Co", "2e", 0, 0.5, 0.5], ["Ru", "1c", 0.5, 0.5, 0], ["B", "1d", 0.5, 0.5, 0.5]], "relaxed_in": "r²SCAN", "starting_structure": "a calculated one from the Alexandria database"}, "ground_state": {"method": "r²SCAN", "program": "dft", "energy_above_hull_meV_per_atom": 116, "magnetic_order": "antiferromagnetic"}, "notes_on_the_results": {"notes": ["In the calculated order, spins are parallel out to 3.90 Å, and opposed in all of the Co–Co pairs at 4.07 Å and in all at 4.91 Å. The real crystal's pattern can be another.", "Spin–orbit coupling is added to the collinear state by second variation. In r²SCAN the spin moments within atomic spheres are Co ±0.97 μB.", "The spins lie in the plane at right angles to c. Along c they cost 0.073 meV per magnetic atom more, so K = −0.379 MJ/m³, to within about 0.004 from the k-points and how they are summed.", "In meV per magnetic atom, the energy along a less that along c is made of −0.060 from spin–orbit coupling in second variation with smearing, +0.000 from removing the smearing and −0.013 from the dipolar fields between the atoms (without a sample's shape). Half the change in each element's spin–orbit energy is Zr +0.016, Co −0.092, Ru +0.016, B +0.000. That splits what two elements cause together equally between them, and would add up to the first part if second order were exact.", "Orbital moments are means over a site's atoms, projected on orthogonalised (Löwdin) atomic orbitals, in second variation, and positive where parallel to the atom's spin.", "The dipolar part is summed over the spin density of the run without spin–orbit coupling. It leaves out each atom's field on itself, taking an atom to be all the points that lie nearest to it. With touching spheres as the atoms, it would be −0.012 meV per magnetic atom, in place of −0.013.", "In its projected form, r²SCAN sees the spin density only along the direction that is being tested, so a tilt of the spins away from that direction has no exchange field. Symmetry lets the spins cant when they lie along some of these directions. The projected form leaves out the energy of that canting, which can exceed the whole anisotropy, and reverse its sign.", "The finest k-mesh has 3,456 points. The directions' energies are summed on it by tetrahedra, which have no smearing but converge more slowly with the k-mesh. The density, the spin and orbital moments and the elements' shares have a Gaussian smearing of 0.1 eV. The PAW data and the cutoff, of 561 eV, are the defaults of the DFT code."]}, "run_times": {"this_property": ["r²SCAN single point (10 atoms, 432 k-points, spin-polarised): 76 s on 4 vCPUs (Intel Xeon).", "NumPy and SciPy, dipolar sum over the spin density: 13 s on 4 vCPUs (Intel Xeon).", "r²SCAN single point with force-theorem magnetic anisotropy, continued from the converged state (10 atoms, 432 k-points, 3,456-point k-mesh for the non-self-consistent bands, spin-polarised): 11 min on 4 vCPUs (Intel Xeon).", "Together these used 50 vCPU-minutes."]}}